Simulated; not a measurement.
{"step": "N2H4* + Br* → NH2NH* + HBr*", "face": "Mo(110)", "about": "Part of a network of reactions for the thermal atomic layer deposition of Mo on itself. The slab was cut from the crystal at rev-vdW-DF2's lattice (a = 3.149 Å), and is 6.7 Å thick, with its lowest 50% of atoms held. In rev-vdW-DF2's tests of this slab with Cl, CO and an adatom, a finer k-mesh than the energies' moved an energy of adsorption by up to 0.03 eV (1.5%), a wider cell (where the site was the same) by 0.02 eV (0.8%), and more held layers by 0.02 eV (0.9%), where the percentages are of those energies' mean size. ", "method": "Plane-wave PAW DFT in our DFT code. rev-vdW-DF2 made the structures and vibrations, from starts that learned potentials proposed, and r²SCAN+rVV10, optB88-vdW and RPBE are single points on those structures. optB88-vdW is close kin to rev-vdW-DF2, so their agreement shows little, and RPBE has no dispersion, so it binds large fragments too weakly. A star marks what is adsorbed. Each fragment is alone in its cell on a clean face, where a film that grows is crowded and rough. Energies are electronic, with no zero-point energy unless they say so. The slab is Mo64, with its lowest 32 atoms held, in a cell of 1.12 nm² by 22.5 Å, with a dipole correction. Its k-mesh is 2×2 shifted for structures and 3×3 for energies, which are extrapolated from a Gaussian smearing of 0.2 eV. Each energy had a search for lower electronic states. rev-vdW-DF2's also tested for a magnet, and the other methods have spin only where it found one. Wavenumbers are with the slab held still, so by the reduced mass the stretch of a bond to one of its atoms is too low, by up to about half where that atom is much the lighter. Reactants and products are each at their lowest found, and apart, from runs that aren't among those timed here. Atoms count as bonded within 1.22 times the sum of their covalent radii plus 0.1 Å, and hollows of different stacking aren't told apart.", "search": "The learned potential PET-MAD began 36 scans and 80 guesses with the bonds half made, and refined the lowest. Another learned potential climbed from 32 copies of the lowest tops. DFT tried 1 of the lowest paths, and a lower one may exist. Moves between sites and conformers are taken to be faster than the step. One calculator jumped between all these structures, which is the likely cause of any warning on its trajectory's energy.", "known_errors": ["Against 15 barriers of small molecules on Ru, Rh, Ir and NiAl, derived from measurements (three are those of functionals that match molecular beams, one of them RPBE), the mean absolute error was 0.41 eV (46% of the mean size) in rev-vdW-DF2, 0.50 (55%) in r²SCAN+rVV10, 0.35 (39%) in optB88-vdW and 0.16 (18%) in RPBE. On average rev-vdW-DF2 put the 7 from the gas 0.56 eV (77%) too low, the 5 splittings on the surface 0.29 eV (31%) too low and the 3 recombinations 0.28 eV (22%) too high. In rev-vdW-DF2, 29 differences between them of over 0.2 eV (0.87 on average) were 58% off, and 86% had the right sign. So rev-vdW-DF2 missed our pass mark (0.2 eV and 25%, with differences under 50% off and 85% right in sign). RPBE met it. Trends between faces are barely tested. No measured case had a halogen, a precursor or a large ligand, or was on Mo or a silicide.", "A random 162 steps were searched again on PET-MAD alone, about three times as hard and from another seed. In rev-vdW-DF2 its top was over 0.1 eV lower (about 14% of a typical barrier) in 24, and that much higher in 11. Only 10 of the lower ones were converged saddles that lead to the products, and those were at most 0.5 eV lower.", "As a test of the program alone, VASP made r²SCAN+rVV10 single points on the same structures for 1099 steps of smaller fragments without spin. Its barriers differed from our DFT code's by a mean 0.004 eV (0.6% of their mean size), and by at most 0.03."], "outcome": "On the lowest proposed path DFT couldn't converge this step's saddle, so the barrier is only an estimate, which may be too high or too low. The top is no stationary point: DFT relaxed it with its reacting coordinates held where PET-MAD's path was highest, and with springs on any other bond within the adsorbate that was about to part. ", "reaction_energy_eV": {"rev-vdW-DF2": 1.31, "r²SCAN+rVV10": 1.44, "optB88-vdW": 1.31, "RPBE": 1.36, "range": "0.13 eV, 10% of their mean size (0.13 eV without RPBE)", "signs": "agree"}, "in_rev-vdW-DF2": {"apart": {"N2H4*": "N to 1 Mo (×2)", "Br*": "Br to 3 Mo", "HBr*": "Br to 2 Mo", "NH2NH*": "N to 2 Mo; N to 1 Mo"}, "at_the_top": {"bonds_to_the_slab_Å": {"N1–Mo(s)": [2.23], "N4–Mo(s)": [2.2, 2.22], "Br7–Mo(s)": [2.82]}, "own_bonds_Å": {"N1–H2": 1.03, "N1–H3": 1.03, "N1–N4": 1.47, "N4–H5": 1.03, "H6–Br7": 1.47}, "bader_charge_e": -0.58, "bader_charges_e": {"N1": -0.75, "H2": 0.37, "H3": 0.37, "N4": -0.86, "H5": 0.35, "H6": 0.12, "Br7": -0.17}, "work_function_eV": {"clean": 4.84, "with_it": 3.83}, "d_band_centre_of_the_bonded_atoms_when_clean_eV": -0.21, "largest_move_of_a_slab_atom_Å": 0.21, "wavenumbers_cm-1": "31i 32 71 100 163 183 296 324 369 401 583 692 797 1015 1169 1282 1540 2118 3252 3265 3351", "structure_Å": "N1 0.00 0.00 2.16; H2 0.65 0.58 2.71; H3 -0.33 -0.81 2.71; N4 -1.13 0.80 1.66; H5 -1.67 1.18 2.45; H6 -4.09 -1.90 2.99; Br7 -4.68 -0.56 2.87; Mo(s) 0.69 -0.51 0.09; Mo(s) -2.17 -0.35 0.06; Mo(s) -0.43 2.17 0.09; Mo(s) -4.88 -0.40 0.06"}}, "run_times": ["a search for a fragment's poses with the learned potential PET-MAD (70 atoms): 176 s on 16 vCPUs (AMD EPYC).", "a search for a step's saddles with the learned potential PET-MAD (71 atoms): 2,170 s on 16 vCPUs (AMD EPYC).", "rev-vdW-DF2 search for a saddle and its ends in our DFT code, with the learned potential PET-MAD choosing the steps (71 atoms): 3,756 s on 16 vCPUs (AMD EPYC).", "rev-vdW-DF2 relaxation of a slab in our DFT code (64 atoms): 29 s on 16 vCPUs (AMD EPYC).", "rev-vdW-DF2 single point on a slab in our DFT code, with a search for lower electronic states, 3 runs (64 to 71 atoms): 19 to 278 s each on 16 vCPUs (AMD EPYC).", "r²SCAN+rVV10 single point on a slab in our DFT code, with a search for lower electronic states, 2 runs (64 to 71 atoms): 123 to 156 s each on 16 vCPUs (AMD EPYC).", "optB88-vdW single point on a slab in our DFT code, with a search for lower electronic states, 2 runs (64 to 71 atoms): 37 to 76 s each on 16 vCPUs (AMD EPYC).", "RPBE single point on a slab in our DFT code, with a search for lower electronic states, 2 runs (64 to 71 atoms): 32 to 47 s each on 16 vCPUs (AMD EPYC).", "searches for saddles and their ends with a learned potential, and not DFT (71 atoms): 11 s on one shared H100.", "rev-vdW-DF2 force constants of an adsorbate by finite differences in our DFT code, 2 runs (71 atoms): 318 to 401 s each on 16 vCPUs (AMD EPYC)."]}